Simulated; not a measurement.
{"formula": "SrPd2As2", "space_group": "I4/mmm", "property": "optical response and colour of a metal", "method": {"name": "r²SCAN", "program": "dft", "known_error": "In our tests on 21 metals, its reflectance near 633 nm missed the measured one by 4 percentage points in the median, but by 19 to 28 in copper, TiN and AuAl₂, and in an earlier test by 38 in VN."}, "notes": ["The spectrum is that of independent particles, without local fields or spin–orbit coupling. The free electrons' damping isn't calculated, but taken as 0.1 eV. The transitions between bands are smeared by 0.1 eV, and their lifetimes, which would smooth peaks and dips, are left out.", "A reflectance is a flat surface's at normal incidence, and the colour is that of its mirror reflection in daylight. They and ε are means over polarisations. The film is free-standing and has that mean ε, and the sunlight is AM1.5G. The sphere is far smaller than the wavelength, and a value for a range is a mean over photon energy.", "The lowest plasmon is taken as the first energy at which ε₁ rises through zero with an ε₂ under 2, or under 5 if that zero is sharp. The strongest peak of energy loss can lie far higher. Over 8 eV ε₁ often grazes zero, so the plasmon can be many eV wide, and another zero could have counted. Its energy hasn't been tested against measurement.", "The remaining notes are on the crystal's structure and ground state.", "A crystal with this formula and space group has been made, but this one began from another, predicted structure, and needn't have the same arrangement of atoms."], "values": {"unscreened_plasma_energy_of_free_electrons_eV": 3.89, "least_unscreened_plasma_energy_over_polarisations_eV": 2.43, "polarisation_of_plasmon_and_onset": "across c", "lowest_plasmon_eV": 12.67, "interband_onset_eV": null, "reflectance_percent": {"450 nm": 37, "550 nm": 48, "633 nm": 50, "650 nm": 52}, "permittivity_at_633_nm": {"ε1": -3.2, "ε2": 10}, "interband_ε2": {"0.5 eV": 47, "0.75 eV": 30, "1 eV": 29, "1.25 eV": 20, "1.5 eV": 17, "2 eV": 10, "3 eV": 7.9, "5 eV": 6.6}, "plasmonic_quality_−ε1/ε2_at_633_nm": 0.31, "colour_CIELAB": {"L*": 74, "a*": -1, "b*": 10, "C*": 10}, "sunlight_absorbed_by_an_opaque_piece_percent": 43, "daylight_through_a_10_nm_film_percent": 41, "width_of_hyperbolic_range_eV": 0.0, "absorption_of_a_small_sphere_in_water_um2_per_um3": {"400 to 700 nm": 27, "700 to 1350 nm": 7.0}, "mean_interband_ε2_from_800_to_2500_nm": 26}, "structure": {"cell": {"a": 4.414, "c": 20.576}, "sites": [["Sr", "4e", 0, 0, 0.1229], ["Pd", "4c", 0, 0.5, 0], ["Pd", "4e", 0, 0, 0.3092], ["As", "4d", 0, 0.5, 0.25], ["As", "4e", 0, 0, 0.4313]], "relaxed_in": "r²SCAN", "starting_structure": "a calculated one from the Alexandria database"}, "ground_state": {"method": "r²SCAN", "program": "dft", "energy_above_hull_meV_per_atom": 3, "magnetic_order": "none"}, "notes_on_the_results": {"notes": ["The free electrons' plasma energy is 3.89 eV (4.4 across c and 2.4 along c). The plasmon is given for light polarised across c, where the crystal conducts best. That polarisation's ε₁ first rises through zero at 3.02 eV, but with an ε₂ of 6.3 that is too damped to count as a plasmon. The lowest zero that is sharp, or has little loss, is the plasmon at 12.67 eV.", "For light polarised across c, the ε₂ of the transitions between bands is already over 1 at 0.3 eV, the lowest energy that is looked at, so no onset is given. A clear window, in which it stays under 1 just above the plasmon, is looked for only where the plasmon lies under 5 eV.", "At 633 nm, by axis, ε is −4.6 + 11i across c and −0.39 + 9.7i along c. Depending on the polarisation, it reflects 54% across c and 43% along c, a contrast of 12 points by the unrounded values.", "The absorption of a small sphere of it in water has no strong, clear peak between 0.5 and 5 eV. The sphere's plasmon needs ε₁ near −3.5 and a small ε₂.", "From 1.99 eV to 3.02 eV, ε₁ is negative for one polarisation and positive for another, and that is the widest of several such stretches. But to count as hyperbolic it has to be larger in size than ε₂ in both, and no such range is 0.05 eV wide. Within that stretch it comes nearest at 2.54 eV, where ε is −2.1 + 7.1i across c and 2.5 + 8.7i along c."]}, "run_times": {"this_property": ["r²SCAN single point with independent-particle optics (10 atoms, 400 k-points, 200-point k-mesh for the optics, 165 bands, k·p interpolation between the k-points): 2.3 min on 4 vCPUs (Intel Xeon)."]}}